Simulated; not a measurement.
{"formula": "CaPtInSn", "space_group": "Cmc2_1", "property": "optical response and colour of a metal", "method": {"name": "r²SCAN", "program": "dft", "known_error": "In our tests on 21 metals, its reflectance near 633 nm missed the measured one by 4 percentage points in the median, but by 19 to 28 in copper, TiN and AuAl₂, and in an earlier test by 38 in VN."}, "notes": ["The spectrum is that of independent particles, without local fields or spin–orbit coupling. The free electrons' damping isn't calculated, but taken as 0.1 eV. The transitions between bands are smeared by 0.1 eV, and their lifetimes, which would smooth peaks and dips, are left out.", "A reflectance is a flat surface's at normal incidence, and the colour is that of its mirror reflection in daylight. They and ε are means over polarisations. The film is free-standing and has that mean ε, and the sunlight is AM1.5G. The sphere is far smaller than the wavelength, and a value for a range is a mean over photon energy. The dip is the lowest clear local minimum from 390 to 750 nm, and its place is only rough.", "The lowest plasmon is taken as the first energy at which ε₁ rises through zero with an ε₂ under 2, or under 5 if that zero is sharp. The strongest peak of energy loss can lie far higher. Over 8 eV ε₁ often grazes zero, so the plasmon can be many eV wide, and another zero could have counted. Its energy hasn't been tested against measurement."], "values": {"unscreened_plasma_energy_of_free_electrons_eV": 4.32, "least_unscreened_plasma_energy_over_polarisations_eV": 3.87, "polarisation_of_plasmon_and_onset": "along a", "lowest_plasmon_eV": 12.36, "interband_onset_eV": null, "reflectance_percent": {"450 nm": 55, "550 nm": 49, "633 nm": 50, "650 nm": 50}, "permittivity_at_633_nm": {"ε1": 0.03, "ε2": 17}, "dip_in_reflectance": {"wavelength_nm": 520, "reflectance_percent": 48}, "interband_ε2": {"0.5 eV": 39, "0.75 eV": 31, "1 eV": 27, "1.25 eV": 23, "1.5 eV": 19, "2 eV": 17, "3 eV": 13, "5 eV": 6.3}, "colour_CIELAB": {"L*": 76, "a*": 3, "b*": -4, "C*": 5}, "sunlight_absorbed_by_an_opaque_piece_percent": 43, "daylight_through_a_10_nm_film_percent": 28, "width_of_hyperbolic_range_eV": 0.0, "absorption_of_a_small_sphere_in_water_um2_per_um3": {"400 to 700 nm": 16, "700 to 1350 nm": 6.8}, "mean_interband_ε2_from_800_to_2500_nm": 27}, "structure": {"cell": {"a": 4.446, "b": 10.789, "c": 7.543}, "sites": [["Ca", "4a", 0, 0.0705, 0], ["Pt", "4a", 0, 0.2109, 0.4976], ["In", "4a", 0, 0.3618, 0.2002], ["Sn", "4a", 0, 0.356, 0.7975]], "relaxed_in": "r²SCAN", "starting_structure": "a calculated one from the Open Quantum Materials Database"}, "ground_state": {"method": "r²SCAN", "program": "dft", "energy_above_hull_meV_per_atom": 0, "magnetic_order": "none"}, "notes_on_the_results": {"notes": ["The free electrons' plasma energy is 4.32 eV (4.8 along a, 3.9 along b and 4.2 along c). The plasmon is given for light polarised along a, where the crystal conducts best. That polarisation's ε₁ first rises through zero at 1.71 eV, but with an ε₂ of 12 that is too damped to count as a plasmon. The lowest zero that is sharp, or has little loss, is the plasmon at 12.36 eV.", "For light polarised along a, the ε₂ of the transitions between bands is already over 1 at 0.3 eV, the lowest energy that is looked at, so no onset is given. A clear window, in which it stays under 1 just above the plasmon, is looked for only where the plasmon lies under 5 eV.", "At 633 nm, by axis, ε is 3.8 + 11i along a, −2.8 + 23i along b and −0.93 + 17i along c. Depending on the polarisation, it reflects 40% along a, 58% along b and 52% along c, a contrast of 19 points by the unrounded values.", "The absorption of a small sphere of it in water has no strong, clear peak between 0.5 and 5 eV, but rises to 79 μm² per μm³ by 5 eV. The sphere's plasmon needs ε₁ near −3.5 and a small ε₂.", "From 1.72 eV to 2.78 eV, ε₁ is negative for one polarisation and positive for another, and that is the widest of several such stretches. But to count as hyperbolic it has to be larger in size than ε₂ in both, and no such range is 0.05 eV wide. Within that stretch it comes nearest at 2.62 eV, where ε is 5.8 + 18i along a, −5.0 + 17i along b and −0.52 + 18i along c."]}, "run_times": {"this_property": ["r²SCAN single point with independent-particle optics (8 atoms, 320 k-points, 80-point k-mesh for the optics, 128 bands, k·p interpolation between the k-points): 1.8 min on 4 vCPUs (AMD EPYC)."]}}